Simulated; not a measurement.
{"formula": "NiCoP2O7", "space_group": "C2", "property": "orbital make-up of the electronic states", "method": {"name": "r²SCAN+U (U = 2.4 eV on Ni and 2.3 eV on Co), with Löwdin's projections of the states", "program": "our DFT code", "known_error": "In our tests on eleven compounds of Cr to Ni, VASP's U, which acts on other orbitals than our DFT code's, gave the d states 1 to 9 points more of the valence edge, in one made the lowest empty state another band's, and moved the d states' centre up by up to 0.4 eV and the anion's p down by up to 0.6 in the five where those were compared, while another choice of orbitals often changes a share by 10 to 60% of itself."}, "notes": ["Our DFT code projects the states on free atoms' orbitals, made orthogonal by Löwdin's method, and our own script averages over energy, so counts and shares are approximate.", "A shell's centre is the mean energy of the middle 80% of its filled states, over all its element's atoms, and its marks are the means around their 10% and 90% points. Its count includes its share of the bonds, so a formally empty shell has one too.", "Energies are from the valence-band top, and states are counted down to −12 eV. A shell may have gaps between its marks, so its centre is a mean and needn't be a level. Weight in a distant band can pull a mark far out, and the centre too.", "The U lowers the filled states of the shell that it acts on and raises the empty ones, so these figures depend on its size.", "The shares of the highest filled and the lowest empty state are means over any states that are degenerate with them. Those within 0.3 eV can differ, since a flatter band nearby can outweigh that state.", "The rest of the states lies in shells that aren't named, such as most elements' outer s, or in no orbital, as between the atoms. Most metals' empty p shells aren't projected on, so their neighbours' counts and shares take in part of that weight.", "The remaining notes are on the crystal's structure and ground state.", "In our tests on oxides, the gap in r²SCAN with a U missed measured ones by 0.5 eV on average, and was about as often too wide as too narrow.", "r²SCAN+U can choose the wrong magnetic order, or give one to a crystal that really has none."], "caution": "Some of these results are doubtful; see the notes after them.", "structure": {"cell": {"a": 6.482, "b": 8.319, "c": 4.476, "beta": 103.02}, "sites": [["Ni", "2a", 0, 0, 0], ["Co", "2a", 0, 0.3722, 0], ["P", "4c", 0.2176, 0.6813, 0.4059], ["O", "2b", 0, 0.6611, 0.5], ["O", "4c", 0.1223, 0.1854, 0.2865], ["O", "4c", 0.2175, 0.8362, 0.2264], ["O", "4c", 0.2354, 0.5313, 0.2165]], "relaxed_in": "r²SCAN+U (U = 2.4 eV on Ni and 2.3 eV on Co)", "starting_structure": "a calculated one from the Open Quantum Materials Database"}, "values": {"filled_shells": {"Ni 3d": {"electrons_per_atom": 8.2, "centre_eV": -2.59, "lower_mark_eV": -5.3, "upper_mark_eV": -1.0}, "Co 3d": {"electrons_per_atom": 7.1, "centre_eV": -2.34, "lower_mark_eV": -5.1, "upper_mark_eV": -0.1}, "P 3p": {"electrons_per_atom": 1.1, "centre_eV": -6.16, "lower_mark_eV": -10.3, "upper_mark_eV": -2.6}, "O 2p": {"electrons_per_atom": 5.1, "centre_eV": -3.63, "lower_mark_eV": -7.5, "upper_mark_eV": -0.9}}, "shares_within_0.3_eV_of_the_valence_band_top_percent": {"Co 3d": 60, "O 2p": 35, "Ni 3d": 3, "the rest": 2}, "shares_within_0.3_eV_of_the_conduction_band_bottom_percent": {"Co 3d": 61, "Ni 3d": 32, "O 2p": 4, "P 3p": 1, "the rest": 3}, "shares_of_the_highest_filled_state_percent": {"Co 3d": 54, "O 2p": 40, "Ni 3d": 4, "the rest": 1}, "shares_of_the_lowest_empty_state_percent": {"Co 3d": 93, "O 2p": 2, "Ni 3d": 1, "the rest": 3}}, "ground_state": {"method": "r²SCAN+U", "program": "our DFT code", "energy_above_hull_meV_per_atom": 10, "magnetic_order": "antiferromagnetic"}, "notes_on_the_results": {"notes": ["What a shell has below the lowest energy that is counted, as in the 2s bands of N, O and F, is left out, so its count can be short. That limit may run through a band here, so the marks and centres of P 3p may depend on it.", "The remaining notes are on the crystal's structure and ground state.", "The electrons with a U may settle in several states, and this is the lowest that a search found in this cell."]}, "run_times": {"this_property": ["Our DFT code, r²SCAN+U single point with density of states (22 atoms, 72 k-points, 819-point k-mesh for the density of states, spin-polarised): 80 s on 16 vCPUs (AMD EPYC)."]}}